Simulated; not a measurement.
{"formula": "Sc3FeGa3Sn2", "space_group": "P-62m", "property": "magnetocrystalline anisotropy and orbital moments", "method": {"name": "r²SCAN with spin–orbit coupling, in the projected form, by second variation, summed by tetrahedra", "program": "dft", "known_error": "On 20 ferromagnetic metals in our tests, given their measured structures and orders, it had the measured easy direction for 16 and the anisotropy constant within a factor of two for 10, but another order can reverse its sign. r²SCAN has no unique form for spins that can tilt. On 60 random magnets with small cells, in the DFT code but with smearing, older PAW data and coarser k-meshes, the spin–orbit part in its multicollinear form, which we trust less, differed from the projected form's by a median of 21%, and had the other sign for 6. In the projected form, second variation came within 10% of self-consistent runs for 56 of the 58 of those that had both."}, "notes": ["The anisotropy is for 0 K, and includes the dipolar energy. We haven't tested the orbital moments against measurements.", "The remaining notes are on the crystal's structure and ground state.", "r²SCAN puts the magnetic metals Cr, Fe and Co too low in energy beside many of their compounds, so one that has been made can seem unstable, most of all where that element is among its competing phases.", "r²SCAN can give a metal moments that are too large, or that the real one lacks, and can choose the wrong order."], "structure": {"cell": {"a": 7.015, "c": 4.066}, "sites": [["Sc", "3f", 0.3706, 0, 0], ["Fe", "1a", 0, 0, 0], ["Ga", "3g", 0.7789, 0, 0.5], ["Sn", "2d", "1/3", "2/3", 0.5]], "relaxed_in": "r²SCAN", "starting_structure": "a calculated one from the Alexandria database"}, "values": {"anisotropy_constant_MJ_per_m3": 0.079, "anisotropy_energy_meV_per_magnetic_atom": 0.086, "easy_axis": "c", "direction_is_clear_of_the_k_point_error": true, "orbital_moments_μB": {"spins along c": {"Sc": -0.006, "Fe": 0.041}, "spins along a": {"Sc": -0.002, "Fe": 0.038}}}, "ground_state": {"method": "r²SCAN", "program": "dft", "energy_above_hull_meV_per_atom": 82, "magnetic_order": "antiferromagnetic"}, "notes_on_the_results": {"notes": ["In the calculated order, spins are opposed in all of the Fe–Fe pairs at 4.07 Å. The real crystal's pattern can be another.", "Spin–orbit coupling is added to the collinear state by second variation. In r²SCAN the spin moments within atomic spheres are Sc ±0.09, Fe ±1.48 μB.", "The easy axis is c. Spins at right angles to it, along a, cost 0.086 meV per magnetic atom more, so K = 0.079 MJ/m³, to within about 0.005 from the k-points and how they are summed.", "In meV per magnetic atom, the energy along a less that along c is made of +0.097 from spin–orbit coupling in second variation with smearing, −0.010 from removing the smearing and −0.001 from the dipolar fields between the atoms (without a sample's shape). Half the change in each element's spin–orbit energy is Sc −0.002, Fe +0.092, Ga +0.005, Sn −0.001. That splits what two elements cause together equally between them, and would add up to the first part if second order were exact.", "Orbital moments are means over a site's atoms, projected on orthogonalised (Löwdin) atomic orbitals, in second variation, and positive where parallel to the atom's spin.", "The dipolar part is summed over the spin density of the run without spin–orbit coupling. It leaves out each atom's field on itself, taking an atom to be all the points that lie nearest to it.", "In its projected form, r²SCAN sees the spin density only along the direction that is being tested, so a tilt of the spins away from that direction has no exchange field.", "The finest k-mesh has 1,080 points. The directions' energies are summed on it by tetrahedra, which have no smearing but converge more slowly with the k-mesh. The density, the spin and orbital moments and the elements' shares have a Gaussian smearing of 0.1 eV. The PAW data and the cutoff, of 561 eV, are the defaults of the DFT code."]}, "run_times": {"this_property": ["r²SCAN single point (18 atoms, 135 k-points, spin-polarised): 87 s on 4 vCPUs (Intel Xeon).", "NumPy and SciPy, dipolar sum over the spin density: 21 s on 4 vCPUs (Intel Xeon).", "r²SCAN single point with force-theorem magnetic anisotropy, continued from the converged state (18 atoms, 135 k-points, 1,080-point k-mesh for the non-self-consistent bands, spin-polarised): 17 min on 4 vCPUs (Intel Xeon).", "Together these used 76 vCPU-minutes."]}}